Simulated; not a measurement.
{"series": "Wurtzites with 8 La on cation sites, in a cell of 48 formula units, as a film at -2% strain", "what_changes": "the host", "about": "These values are gathered from the members' own records, and the series may have further members that aren't given here. A pair of members is compared in the methods that have both. The methods disagree on it if two put it in opposite orders, each by more than any stated margin, and it's otherwise too close to tell if one is within that margin. Signs are counted likewise. A percentage is null where the mean size is within the margin. Agreement between methods doesn't show that they're right.", "quantities": [{"quantity": "the wurtzite phase's gap, in eV", "methods_and_checks": ["DFT, from structures that the learned potential PET-MAD proposed. Each semilocal functional has its own relaxations, and any other method is a single point on those of r²SCAN+rVV10. A film is a bulk cell, strained from its own composition's stress-free wurtzite phase. The gap counts a defect's level. The nearest checks against measurements follow. The HSE06 gap, against AlScN, AlBN, AlYN and ZnMgO films: 12% off on 13 values (mark 10%); the changes are 39% off; 7 of 8 go the right way. This missed our marks."], "members": [{"member": "AlN", "r²SCAN+rVV10": 2.82, "r²SCAN": 2.84, "PBEsol": 2.25, "LDA": 2.35, "HSE06": 3.63}, {"member": "GaN", "r²SCAN+rVV10": 1.66, "r²SCAN": 1.67, "PBEsol": 1.23, "LDA": 1.37, "HSE06": 2.54}, {"member": "Al0.75Sc0.25N", "r²SCAN+rVV10": 2.51, "r²SCAN": 2.54, "PBEsol": 2.08, "LDA": 2.11, "HSE06": 3.29}, {"member": "Al0.67Sc0.33N", "r²SCAN+rVV10": 2.53, "r²SCAN": 2.55, "PBEsol": 2.13, "LDA": 2.14, "HSE06": 3.31}], "agreement": {"margin": 0.03, "all methods": {"on_each_member's_sign": {"agree": 4, "disagree": 0}, "on_each_pair's_order": {"agree": 5, "disagree": 0, "too_close_to_tell": 1}}, "r²SCAN against r²SCAN+rVV10": {"on_each_member's_sign": {"agree": 4, "disagree": 0}, "on_each_pair's_order": {"agree": 5, "disagree": 0, "too_close_to_tell": 1}, "mean_difference": 0.02, "mean_absolute_difference_as_percent_of_the_mean_size": 0.8, "mean_absolute_difference_in_changes_between_members_as_percent_of_their_mean_size": 1.7}, "PBEsol against r²SCAN+rVV10": {"on_each_member's_sign": {"agree": 4, "disagree": 0}, "on_each_pair's_order": {"agree": 5, "disagree": 0, "too_close_to_tell": 1}, "mean_difference": -0.457, "mean_absolute_difference_as_percent_of_the_mean_size": 19.2, "mean_absolute_difference_in_changes_between_members_as_percent_of_their_mean_size": 14.6}, "LDA against r²SCAN+rVV10": {"on_each_member's_sign": {"agree": 4, "disagree": 0}, "on_each_pair's_order": {"agree": 5, "disagree": 0, "too_close_to_tell": 1}, "mean_difference": -0.387, "mean_absolute_difference_as_percent_of_the_mean_size": 16.3, "mean_absolute_difference_in_changes_between_members_as_percent_of_their_mean_size": 15.7}, "HSE06 against r²SCAN+rVV10": {"on_each_member's_sign": {"agree": 4, "disagree": 0}, "on_each_pair's_order": {"agree": 5, "disagree": 0, "too_close_to_tell": 1}, "mean_difference": 0.813, "mean_absolute_difference_as_percent_of_the_mean_size": 34.1, "mean_absolute_difference_in_changes_between_members_as_percent_of_their_mean_size": 9.4}}}, {"quantity": "the barrier to uniform reversal by the layered hexagonal structure, in meV per formula unit", "methods_and_checks": ["DFT, from structures that the learned potential PET-MAD proposed. Each semilocal functional has its own relaxations, and any other method is a single point on those of r²SCAN+rVV10. A film is a bulk cell, strained from its own composition's stress-free wurtzite phase. A barrier is its top over the starting state, so it leaves out the larger climb from any lower structure on the way. Barriers have no measured values. The nearest checks against measurements follow, for r²SCAN+rVV10. The steepest slope of a uniform reversal's energy against its polarisation, in stress-free cells, against alloy films' coercive fields: 4.0 times as large on 9 values (mark 50%). This missed our marks. In clamped AlScN it's 6 times. Films switch by nuclei and moving walls. That slope's relative changes, against those of coercive fields: the changes are 39% off; 12 of 14 go the right way. This met our marks."], "members": [{"member": "AlN", "r²SCAN+rVV10": 481.3, "r²SCAN": 469.5, "PBEsol": 460.5, "LDA": 476.1, "HSE06": 475.2}, {"member": "GaN", "r²SCAN+rVV10": 472.4, "r²SCAN": 446.9, "PBEsol": 448.0, "LDA": 473.8, "HSE06": 457.2}, {"member": "Al0.75Sc0.25N", "r²SCAN+rVV10": 389.6, "r²SCAN": 377.8, "PBEsol": 363.7, "LDA": 373.8, "HSE06": 385.6}, {"member": "Al0.67Sc0.33N", "r²SCAN+rVV10": 337.4, "r²SCAN": 338.4, "PBEsol": 300.8, "LDA": 303.2, "HSE06": 340.5}], "agreement": {"margin": 2.0, "all methods": {"on_each_member's_sign": {"agree": 4, "disagree": 0}, "on_each_pair's_order": {"agree": 6, "disagree": 0}}, "r²SCAN against r²SCAN+rVV10": {"on_each_member's_sign": {"agree": 4, "disagree": 0}, "on_each_pair's_order": {"agree": 6, "disagree": 0}, "mean_difference": -12.0, "mean_absolute_difference_as_percent_of_the_mean_size": 3.0, "mean_absolute_difference_in_changes_between_members_as_percent_of_their_mean_size": 15.5}, "PBEsol against r²SCAN+rVV10": {"on_each_member's_sign": {"agree": 4, "disagree": 0}, "on_each_pair's_order": {"agree": 6, "disagree": 0}, "mean_difference": -26.9, "mean_absolute_difference_as_percent_of_the_mean_size": 6.4, "mean_absolute_difference_in_changes_between_members_as_percent_of_their_mean_size": 9.5}, "LDA against r²SCAN+rVV10": {"on_each_member's_sign": {"agree": 4, "disagree": 0}, "on_each_pair's_order": {"agree": 6, "disagree": 0}, "mean_difference": -13.4, "mean_absolute_difference_as_percent_of_the_mean_size": 3.4, "mean_absolute_difference_in_changes_between_members_as_percent_of_their_mean_size": 22.8}, "HSE06 against r²SCAN+rVV10": {"on_each_member's_sign": {"agree": 4, "disagree": 0}, "on_each_pair's_order": {"agree": 6, "disagree": 0}, "mean_difference": -5.55, "mean_absolute_difference_as_percent_of_the_mean_size": 1.7, "mean_absolute_difference_in_changes_between_members_as_percent_of_their_mean_size": 11.1}}}, {"quantity": "the barrier on the lowest free path found, in meV per formula unit", "methods_and_checks": ["DFT, from structures that the learned potential PET-MAD proposed. Each semilocal functional has its own relaxations, and any other method is a single point on those of r²SCAN+rVV10. A film is a bulk cell, strained from its own composition's stress-free wurtzite phase. A barrier is its top over the starting state, so it leaves out the larger climb from any lower structure on the way. On a free path the rows of atoms needn't reverse in step, so its barrier depends on the cell's size. The main method is r²SCAN+rVV10. The other methods have only the saddle that is highest in the main one. Barriers have no measured values. The nearest checks against measurements follow, for r²SCAN+rVV10. The steepest slope of a uniform reversal's energy against its polarisation, in stress-free cells, against alloy films' coercive fields: 4.0 times as large on 9 values (mark 50%). This missed our marks. In clamped AlScN it's 6 times. Films switch by nuclei and moving walls. That slope's relative changes, against those of coercive fields: the changes are 39% off; 12 of 14 go the right way. This met our marks."], "members": [{"member": "AlN", "r²SCAN+rVV10": 42.1, "r²SCAN": 38.2, "PBEsol": 44.7, "LDA": 46.7, "HSE06": 39.5}, {"member": "GaN", "r²SCAN+rVV10": 71.7, "r²SCAN": 67.8, "PBEsol": 66.6, "LDA": 70.9, "HSE06": 67.2}, {"member": "Al0.75Sc0.25N", "note": "Its own record lists a doubt. In PET-MAD the free path passes through a structure 28 meV per formula unit below both polar states. The barrier that is given counts from the start, and the climb out of that structure is larger.", "r²SCAN+rVV10": 25.1, "r²SCAN": 20.6, "PBEsol": 26.6, "LDA": 28.9, "HSE06": 19.7}, {"member": "Al0.67Sc0.33N", "r²SCAN+rVV10": 37.6, "r²SCAN": 33.1, "PBEsol": 36.0, "LDA": 38.7, "HSE06": 31.4}], "agreement": {"margin": 2.0, "all methods": {"on_each_member's_sign": {"agree": 4, "disagree": 0}, "on_each_pair's_order": {"agree": 6, "disagree": 0}}, "r²SCAN against r²SCAN+rVV10": {"on_each_member's_sign": {"agree": 4, "disagree": 0}, "on_each_pair's_order": {"agree": 6, "disagree": 0}, "mean_difference": -4.2, "mean_absolute_difference_as_percent_of_the_mean_size": 9.5, "mean_absolute_difference_in_changes_between_members_as_percent_of_their_mean_size": 1.7}, "PBEsol against r²SCAN+rVV10": {"on_each_member's_sign": {"agree": 4, "disagree": 0}, "on_each_pair's_order": {"agree": 6, "disagree": 0}, "mean_difference": -0.65, "mean_absolute_difference_as_percent_of_the_mean_size": 6.1, "mean_absolute_difference_in_changes_between_members_as_percent_of_their_mean_size": 18.2}, "LDA against r²SCAN+rVV10": {"on_each_member's_sign": {"agree": 4, "disagree": 0}, "on_each_pair's_order": {"agree": 6, "disagree": 0}, "mean_difference": 2.18, "mean_absolute_difference_as_percent_of_the_mean_size": 5.8, "mean_absolute_difference_in_changes_between_members_as_percent_of_their_mean_size": 13.1}, "HSE06 against r²SCAN+rVV10": {"on_each_member's_sign": {"agree": 4, "disagree": 0}, "on_each_pair's_order": {"agree": 6, "disagree": 0}, "mean_difference": -4.68, "mean_absolute_difference_as_percent_of_the_mean_size": 10.6, "mean_absolute_difference_in_changes_between_members_as_percent_of_their_mean_size": 8.1}}}, {"quantity": "the polarisation that reverses by the layered hexagonal structure, in μC/cm²", "methods_and_checks": ["DFT, from structures that the learned potential PET-MAD proposed. Each semilocal functional has its own relaxations, and any other method is a single point on those of r²SCAN+rVV10. A film is a bulk cell, strained from its own composition's stress-free wurtzite phase. The nearest checks against measurements follow, for r²SCAN+rVV10. The polarisation, against the remanent one of AlScN, AlBN, AlYN, AlGdN, GaScN and ZnMgO films: 7% off on 15 values (mark 10%); the changes are 37% off; 6 of 6 go the right way. This met our marks."], "members": [{"member": "AlN", "r²SCAN+rVV10": 131.3, "r²SCAN": 130.7, "PBEsol": 130.6, "LDA": 132.9}, {"member": "GaN", "r²SCAN+rVV10": 129.0, "r²SCAN": 128.0, "PBEsol": 128.6, "LDA": 131.4}, {"member": "Al0.75Sc0.25N", "r²SCAN+rVV10": 114.8, "r²SCAN": 114.4, "PBEsol": 113.7, "LDA": 115.4}, {"member": "Al0.67Sc0.33N", "r²SCAN+rVV10": 106.9, "r²SCAN": 106.7, "PBEsol": 106.0, "LDA": 107.2}], "agreement": {"margin": 0.3, "all methods": {"on_each_member's_sign": {"agree": 4, "disagree": 0}, "on_each_pair's_order": {"agree": 6, "disagree": 0}}, "r²SCAN against r²SCAN+rVV10": {"on_each_member's_sign": {"agree": 4, "disagree": 0}, "on_each_pair's_order": {"agree": 6, "disagree": 0}, "mean_difference": -0.55, "mean_absolute_difference_as_percent_of_the_mean_size": 0.5, "mean_absolute_difference_in_changes_between_members_as_percent_of_their_mean_size": 3.0}, "PBEsol against r²SCAN+rVV10": {"on_each_member's_sign": {"agree": 4, "disagree": 0}, "on_each_pair's_order": {"agree": 6, "disagree": 0}, "mean_difference": -0.775, "mean_absolute_difference_as_percent_of_the_mean_size": 0.6, "mean_absolute_difference_in_changes_between_members_as_percent_of_their_mean_size": 2.6}, "LDA against r²SCAN+rVV10": {"on_each_member's_sign": {"agree": 4, "disagree": 0}, "on_each_pair's_order": {"agree": 6, "disagree": 0}, "mean_difference": 1.23, "mean_absolute_difference_as_percent_of_the_mean_size": 1.0, "mean_absolute_difference_in_changes_between_members_as_percent_of_their_mean_size": 8.4}}}]}